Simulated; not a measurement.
{"series": "Exchange of X in W(O)X4 with SiH4, giving the hydride and SiH3–X, in the gas", "what_changes": "the ligand X", "about": "These values are gathered from the members' own records, and the series may have further members that aren't given here. A pair of members is compared in the methods that have both. The methods disagree on it if two put it in opposite orders, each by more than any stated margin, and it's otherwise too close to tell if one is within that margin. Signs are counted likewise. A percentage is null where the mean size is within the margin. Agreement between methods doesn't show that they're right.", "quantities": [{"quantity": "the reaction's enthalpy at 298 K, in kJ/mol", "methods_and_checks": ["Single points, in Gaussian bases, on PBE0-D3(BJ) structures, with shared vibrational and spin–orbit terms. CCSD(T) is in a triple-zeta basis, with MP2's correction to quadruple zeta. A member may never have been made. The check that follows covers only the members that are marked as within it. On 30 measured exchange enthalpies (nearly all the mean, per ligand, of replacing all of a centre's halides, methyls or hydrides with HF or water), ωB97M-V is off by a mean of 5 kJ/mol (11%), and passes the marks that were set beforehand."], "members": [{"member": "WOF4 (X = F)", "ωB97M-V": 8.0, "PBE0-D3(BJ)": 14.5, "r²SCAN-D4": 23.5, "ωB97M(2)": 11.0, "CCSD(T)": 8.6}, {"member": "WOCl4 (X = Cl)", "ωB97M-V": -15.8, "PBE0-D3(BJ)": -8.0, "r²SCAN-D4": 0.0, "ωB97M(2)": -5.7, "CCSD(T)": -8.9}, {"member": "WOBr4 (X = Br)", "ωB97M-V": -21.8, "PBE0-D3(BJ)": -13.3, "r²SCAN-D4": -6.3, "ωB97M(2)": -7.0, "CCSD(T)": -11.6}], "agreement": {"margin": 4.0, "all methods": {"on_each_member's_sign": {"agree": 2, "disagree": 0, "too_close_to_tell": 1}, "on_each_pair's_order": {"agree": 2, "disagree": 0, "too_close_to_tell": 1}}, "PBE0-D3(BJ) against ωB97M-V": {"on_each_member's_sign": {"agree": 3, "disagree": 0}, "on_each_pair's_order": {"agree": 3, "disagree": 0}, "mean_difference": 7.6, "mean_absolute_difference_as_percent_of_the_mean_size": 50.0, "mean_absolute_difference_in_changes_between_members_as_percent_of_their_mean_size": 6.7}, "r²SCAN-D4 against ωB97M-V": {"on_each_member's_sign": {"agree": 2, "disagree": 0, "too_close_to_tell": 1}, "on_each_pair's_order": {"agree": 3, "disagree": 0}, "mean_difference": 15.6, "mean_absolute_difference_as_percent_of_the_mean_size": 102.6, "mean_absolute_difference_in_changes_between_members_as_percent_of_their_mean_size": 1.0}, "ωB97M(2) against ωB97M-V": {"on_each_member's_sign": {"agree": 3, "disagree": 0}, "on_each_pair's_order": {"agree": 2, "disagree": 0, "too_close_to_tell": 1}, "mean_difference": 9.3, "mean_absolute_difference_as_percent_of_the_mean_size": 61.2, "mean_absolute_difference_in_changes_between_members_as_percent_of_their_mean_size": 39.6}, "CCSD(T) against ωB97M-V": {"on_each_member's_sign": {"agree": 3, "disagree": 0}, "on_each_pair's_order": {"agree": 2, "disagree": 0, "too_close_to_tell": 1}, "mean_difference": 5.9, "mean_absolute_difference_as_percent_of_the_mean_size": 38.8, "mean_absolute_difference_in_changes_between_members_as_percent_of_their_mean_size": 32.2}}}, {"quantity": "the saddle point's enthalpy over the separate reactants at 298 K, in kJ/mol", "methods_and_checks": ["Single points, in Gaussian bases, on PBE0-D3(BJ) structures, with shared vibrational and spin–orbit terms. CCSD(T) is in a triple-zeta basis, with MP2's correction to quadruple zeta. A member may never have been made. The check that follows covers only the members that are marked as within it. A check on 9 measured activation energies (of β-hydride elimination from alkyls of B, Al and Ga, and of the decay of SiH4, Si2H6 and GeH4) missed its marks, as only 5 gave a saddle in PBE0. With ωB97M-V added for such saddles, 9 of the same cases give one, and ωB97M-V is off by a mean of 10 kJ/mol (6.3%), and most on Si2H6, whose saddle lies under its products. Its changes between like molecules are 83% off, and too few are clear for a verdict. Any complex of the two reactants isn't calculated here. Where a Lewis acid meets a base such as NH3 or H2O, the barrier from their complex can be higher by 100 kJ/mol or more."], "members": [{"member": "WOF4 (X = F)", "ωB97M-V": 98.2, "PBE0-D3(BJ)": 96.3, "r²SCAN-D4": 94.8, "ωB97M(2)": 96.1, "CCSD(T)": 97.6}, {"member": "WOCl4 (X = Cl)", "ωB97M-V": 79.4, "PBE0-D3(BJ)": 74.3, "r²SCAN-D4": 82.3, "ωB97M(2)": 77.8, "CCSD(T)": 79.7}, {"member": "WOBr4 (X = Br)", "ωB97M-V": 70.8, "PBE0-D3(BJ)": 64.7, "r²SCAN-D4": 75.7, "ωB97M(2)": 70.7, "CCSD(T)": 70.7}], "agreement": {"margin": 4.0, "all methods": {"on_each_member's_sign": {"agree": 3, "disagree": 0}, "on_each_pair's_order": {"agree": 3, "disagree": 0}}, "PBE0-D3(BJ) against ωB97M-V": {"on_each_member's_sign": {"agree": 3, "disagree": 0}, "on_each_pair's_order": {"agree": 3, "disagree": 0}, "mean_difference": -4.37, "mean_absolute_difference_as_percent_of_the_mean_size": 5.3, "mean_absolute_difference_in_changes_between_members_as_percent_of_their_mean_size": 15.3}, "r²SCAN-D4 against ωB97M-V": {"on_each_member's_sign": {"agree": 3, "disagree": 0}, "on_each_pair's_order": {"agree": 3, "disagree": 0}, "mean_difference": 1.47, "mean_absolute_difference_as_percent_of_the_mean_size": 4.5, "mean_absolute_difference_in_changes_between_members_as_percent_of_their_mean_size": 30.3}, "ωB97M(2) against ωB97M-V": {"on_each_member's_sign": {"agree": 3, "disagree": 0}, "on_each_pair's_order": {"agree": 3, "disagree": 0}, "mean_difference": -1.27, "mean_absolute_difference_as_percent_of_the_mean_size": 1.5, "mean_absolute_difference_in_changes_between_members_as_percent_of_their_mean_size": 7.3}, "CCSD(T) against ωB97M-V": {"on_each_member's_sign": {"agree": 3, "disagree": 0}, "on_each_pair's_order": {"agree": 3, "disagree": 0}, "mean_difference": -0.133, "mean_absolute_difference_as_percent_of_the_mean_size": 0.4, "mean_absolute_difference_in_changes_between_members_as_percent_of_their_mean_size": 3.3}}}]}